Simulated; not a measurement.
{"formula": "Sn3O2F2", "space_group": "Pnma", "property": "Bader charges", "method": {"name": "r²SCAN+rVV10, with Bader's analysis of the density", "program": "our DFT code", "known_error": "In our tests on over 100 crystals, our DFT code's and VASP's mean charges of an element differed by 0.01 e in the median, and by about 0.3 e at most, in perchlorates, where our DFT code's match a calculation with all the electrons."}, "notes": ["Sites are numbered by element in the order of the structure's list, and are given only where an element's atoms differ by 0.05 e or more.", "A Bader charge is not an oxidation state: in a salt it's usually smaller, and in an alloy it also counts how the atoms share the space.", "Our own script averages the atoms' charges, and gives any maximum of the density on a bond between two like atoms of a non-metal or metalloid to those atoms.", "The values leave out spin–orbit coupling.", "The remaining notes are on the crystal's structure and ground state.", "The gap in r²SCAN+rVV10 is typically 20 to 30% too narrow, by our tests."], "structure": {"cell": {"a": 15.859, "b": 5.469, "c": 6.443}, "sites": [["Sn", "4c", 0.0272, 0.25, 0.1712], ["Sn", "4c", 0.1063, 0.25, 0.6788], ["Sn", "4c", 0.3262, 0.25, 0.5497], ["O", "8d", 0.0812, 0.5, 0.9292], ["F", "4c", 0.276, 0.25, 0.2597], ["F", "4c", 0.4749, 0.25, 0.831]], "relaxed_in": "r²SCAN+rVV10", "starting_structure": "a calculated one from the Alexandria database"}, "values": {"mean_charges_e": {"Sn": 1.43, "O": -1.33, "F": -0.82}, "charges_of_unlike_sites_e": {"Sn1": 1.43, "Sn2": 1.4, "Sn3": 1.45}, "mean_basin_volumes_Å3": {"Sn": 25.6, "O": 13.2, "F": 17.8}}, "ground_state": {"method": "r²SCAN+rVV10", "program": "our DFT code", "energy_above_hull_meV_per_atom": 110, "magnetic_order": "none"}, "notes_on_the_results": {"notes": ["The remaining notes are on the crystal's structure and ground state.", "Another structure of this formula, one from the Materials Project in space group Pnma too but with its atoms arranged differently, lies 25 meV per atom below the crystal."]}, "run_times": {"this_property": ["Our DFT code, r²SCAN+rVV10 single point with Bader charges (28 atoms, 72 k-points): 41 s on 16 vCPUs (Intel Xeon)."]}}